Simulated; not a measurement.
{"series": "Planar faults in 4H-SiC", "what_changes": "the fault or slip", "about": "These values are gathered from the members' own records, and the series may have further members that aren't given here. A pair of members is compared in the methods that have both. The methods disagree on it if two put it in opposite orders, each by more than any stated margin, and it's otherwise too close to tell if one is within that margin. Signs are counted likewise. A percentage is null where the mean size is within the margin. Agreement between methods doesn't show that they're right.", "quantities": [{"quantity": "the fault's energy, in mJ/m²", "methods_and_checks": ["r²SCAN relaxed a member in our DFT code, with plane waves and PAW, and any other functional is a single point on that structure, scaled to its own volume but for HSE06 and TASK. Against measured intrinsic, I2 and single Shockley faults in 20 semiconductors, the median error was 10% (6 mJ/m²) in r²SCAN, 11% in HSE06, 18% in PBEsol and 29% in LDA. r²SCAN missed by a factor of 1.7 to 4.6 in ZnO, where it was low, and in GaN, InN, BeO, ZnS and ZnSe, where it was high. Other stackings' energies weren't checked."], "members": [{"member": "double Shockley stacking fault (6,2) on (0 0 0 1)", "r2SCAN": -0.1, "HSE06": 10.0, "PBEsol": 20.0, "LDA": 18.6}, {"member": "quadruple Shockley stacking fault (4,4) on (0 0 0 1)", "r2SCAN": -3.1, "HSE06": 7.2, "PBEsol": 15.8, "LDA": 14.5}, {"member": "single Shockley stacking fault (1,3) on (0 0 0 1)", "r2SCAN": 15.2, "HSE06": 14.8, "PBEsol": 17.7, "LDA": 18.1}, {"member": "single Shockley stacking fault (3,1) on (0 0 0 1)", "r2SCAN": 15.0, "HSE06": 14.7, "PBEsol": 17.4, "LDA": 17.8}, {"member": "stacking fault (1,2) on (0 0 0 1)", "r2SCAN": 16.6, "HSE06": 13.4, "PBEsol": 14.5, "LDA": 15.3}, {"member": "stacking fault (3,2) on (0 0 0 1)", "r2SCAN": -1.8, "HSE06": 0.9, "PBEsol": 2.6, "LDA": 2.3}, {"member": "stacking fault (3,3) on (0 0 0 1)", "r2SCAN": -3.6, "HSE06": 1.7, "PBEsol": 5.1, "LDA": 4.5}, {"member": "stacking fault (4,1) on (0 0 0 1)", "r2SCAN": 15.5, "HSE06": 17.6, "PBEsol": 23.0, "LDA": 23.1}, {"member": "stacking fault (4,2) on (0 0 0 1)", "r2SCAN": -1.4, "HSE06": 3.7, "PBEsol": 8.1, "LDA": 7.4, "r2SCAN in VASP": -2.0}, {"member": "stacking fault (5,2) on (0 0 0 1)", "r2SCAN": -0.8, "HSE06": 6.8, "PBEsol": 14.0, "LDA": 13.0}, {"member": "triple Shockley stacking fault (5,3) on (0 0 0 1)", "r2SCAN": -2.7, "HSE06": 7.5, "PBEsol": 16.4, "LDA": 15.1}], "agreement": {"margin": 2.0, "all methods": {"on_each_member's_sign": {"agree": 4, "disagree": 3, "too_close_to_tell": 4}, "on_each_pair's_order": {"agree": 22, "disagree": 3, "too_close_to_tell": 30}}, "HSE06 against r2SCAN": {"on_each_member's_sign": {"agree": 4, "disagree": 2, "too_close_to_tell": 5}, "on_each_pair's_order": {"agree": 32, "disagree": 0, "too_close_to_tell": 23}, "mean_difference": 4.5, "mean_absolute_difference_as_percent_of_the_mean_size": 75.6, "mean_absolute_difference_in_changes_between_members_as_percent_of_their_mean_size": 58.6}, "PBEsol against r2SCAN": {"on_each_member's_sign": {"agree": 4, "disagree": 3, "too_close_to_tell": 4}, "on_each_pair's_order": {"agree": 23, "disagree": 3, "too_close_to_tell": 29}, "mean_difference": 9.62, "mean_absolute_difference_as_percent_of_the_mean_size": 145.1, "mean_absolute_difference_in_changes_between_members_as_percent_of_their_mean_size": 94.6}, "LDA against r2SCAN": {"on_each_member's_sign": {"agree": 4, "disagree": 3, "too_close_to_tell": 4}, "on_each_pair's_order": {"agree": 28, "disagree": 1, "too_close_to_tell": 26}, "mean_difference": 9.17, "mean_absolute_difference_as_percent_of_the_mean_size": 136.5, "mean_absolute_difference_in_changes_between_members_as_percent_of_their_mean_size": 85.1}}}, {"quantity": "the narrowing of the gap in the repeated cell, in eV", "methods_and_checks": ["Repeating the fault confines an edge that it doesn't bind, which lessens a narrowing or makes it negative. A lone fault has no such part. r²SCAN relaxed a member in our DFT code, with plane waves and PAW, and any other functional is a single point on that structure, scaled to its own volume but for HSE06 and TASK. Against 12 measured falls of an exciton's energy at stacking faults, HSE06's narrowing had a median error of 23% (0.03 eV). It was within 15% for six of seven faults in 4H-SiC and 78% too large for the (4,1) fault, and 31 to 52% too small in GaN, ZnO and GaAs. Other boundaries' levels weren't checked. Cells half as long again moved five narrowings by 0.02 eV (14%) on average, and more than doubled 3C-SiC's, which is polar."], "members": [{"member": "double Shockley stacking fault (6,2) on (0 0 0 1)", "HSE06": 0.7, "r2SCAN": 0.673, "TASK": 0.742}, {"member": "quadruple Shockley stacking fault (4,4) on (0 0 0 1)", "HSE06": 0.52, "r2SCAN": 0.499, "TASK": 0.554}, {"member": "single Shockley stacking fault (1,3) on (0 0 0 1)", "HSE06": 0.189, "r2SCAN": 0.175, "TASK": 0.186}, {"member": "single Shockley stacking fault (3,1) on (0 0 0 1)", "HSE06": 0.224, "r2SCAN": 0.21, "TASK": 0.225}, {"member": "stacking fault (1,2) on (0 0 0 1)", "HSE06": -0.022, "r2SCAN": -0.023, "TASK": -0.024}, {"member": "stacking fault (3,2) on (0 0 0 1)", "HSE06": 0.208, "r2SCAN": 0.195, "TASK": 0.211}, {"member": "stacking fault (3,3) on (0 0 0 1)", "HSE06": 0.254, "r2SCAN": 0.239, "TASK": 0.267}, {"member": "stacking fault (4,1) on (0 0 0 1)", "HSE06": 0.454, "r2SCAN": 0.432, "TASK": 0.474}, {"member": "stacking fault (4,2) on (0 0 0 1)", "HSE06": 0.436, "r2SCAN": 0.415, "TASK": 0.456}, {"member": "stacking fault (5,2) on (0 0 0 1)", "HSE06": 0.59, "r2SCAN": 0.565, "TASK": 0.623}, {"member": "triple Shockley stacking fault (5,3) on (0 0 0 1)", "HSE06": 0.586, "r2SCAN": 0.562, "TASK": 0.621}], "agreement": {"margin": 0.01, "all methods": {"on_each_member's_sign": {"agree": 11, "disagree": 0}, "on_each_pair's_order": {"agree": 54, "disagree": 0, "too_close_to_tell": 1}}, "r2SCAN against HSE06": {"on_each_member's_sign": {"agree": 11, "disagree": 0}, "on_each_pair's_order": {"agree": 54, "disagree": 0, "too_close_to_tell": 1}, "mean_difference": -0.0179, "mean_absolute_difference_as_percent_of_the_mean_size": 4.7, "mean_absolute_difference_in_changes_between_members_as_percent_of_their_mean_size": 3.2}, "TASK against HSE06": {"on_each_member's_sign": {"agree": 11, "disagree": 0}, "on_each_pair's_order": {"agree": 54, "disagree": 0, "too_close_to_tell": 1}, "mean_difference": 0.0178, "mean_absolute_difference_as_percent_of_the_mean_size": 4.9, "mean_absolute_difference_in_changes_between_members_as_percent_of_their_mean_size": 7.5}}}]}